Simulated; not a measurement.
{"formula": "Li2MnF4", "space_group": "P4_322", "property": "relaxed structure and formation energy", "method": {"name": "r²SCAN+U (U = 1.7 eV on Mn)", "program": "dft", "known_error": "On oxides and halides with a U in our tests, it missed measured formation enthalpies by 0.03 eV per atom and volumes by 1% on average. Its competing phases and elements may have used any of our builds. Put on one zero, their energies agreed within 0.13 meV per atom in nine of ten, but about one magnetic run in fifty ended in another state."}, "notes": ["A learned potential took the relaxation's first steps, and DFT finished it. No distortion of lower symmetry was looked for, except any that an order of spins or orbitals brings, so the crystal may be unstable against one.", "The hull is built from a list of measured and predicted phases of these elements, in the same method. Most of those were relaxed by a learned potential and then loosely by DFT, which in a few left the potential's cell as it was.", "The energies of the metals with a U, and of O₂, F₂ and Cl₂, each have a shift that is fitted to measured formation enthalpies.", "In our tests on fluorides of Cr and Co, the method favoured the metal's higher valence by about 0.2 eV per metal atom, which bears on the energy above the hull.", "A label such as Li1 counts that element's sites, in the structure's order.", "The formation energy is relative to bcc Li, Mn's fitted energy and F₂'s fitted energy.", "The relaxed crystal is itself among the listed phases, one from the Materials Project.", "In our tests on five chlorides and bromides, the gap in r²SCAN with a U was up to 1.5 eV too narrow. We have tested no fluoride, whose gap may be several eV too narrow.", "r²SCAN+U can choose the wrong magnetic order, or give one to a crystal that really has none."], "caution": "Some of these results are doubtful; see the notes after them.", "structure": {"cell": {"a": 6.008, "c": 8.422}, "sites": [["Li", "4a", 0, 0.2113, 0], ["Li", "4c", 0.2508, 0.2508, 0.625], ["Mn", "4b", 0.5, 0.2223, 0], ["F", "8d", 0.0026, 0.2402, 0.7636], ["F", "8d", 0.247, 0.4771, -0.0006]], "relaxed_in": "r²SCAN+U (U = 1.7 eV on Mn)", "before_relaxation": {"source": "a calculated one from the Alexandria database", "space_group": "P4_322", "cell": {"a": 6.118, "c": 8.604}, "sites": [["Li", "4a", 0, 0.2141, 0], ["Li", "4c", 0.2507, 0.2507, 0.625], ["Mn", "4b", 0.5, 0.2248, 0], ["F", "8d", 0.0003, 0.2428, 0.7626], ["F", "8d", 0.2485, 0.4774, 0.0013]]}}, "values": {"formation_energy_eV_per_atom": -3.049, "energy_above_hull_meV_per_atom": 34, "band_gap_eV": 4.15, "gap_is_direct": true, "least_direct_gap_eV": 4.15, "density_g_per_cm3": 3.16, "volume_Å3_per_atom": 10.86, "magnetic_order": "ferromagnetic", "kind_of_order_is_decided_in_this_method": false, "net_moment_μB_per_formula_unit": 5.0, "dimensions_of_bonding": 3, "is_polar": false, "nearest_neighbours_Å": {"Li–F": 1.89, "Mn–F": 2.07}, "neighbours": {"Li1": "6 F (2 at 1.94, 2 at 2.00 and 2 at 2.18 Å) [LiF₆ octahedron, uneven bonds, angles 86 to 97°]", "Li2": "4 F (2 at 1.89 and 2 at 1.94 Å) [LiF₄ tetrahedron]", "Mn": "6 F (2 at 2.07, 2 at 2.12 and 2 at 2.16 Å) [MnF₆ octahedron, angles 85 to 99°]", "F1": "3 Li (1 at 1.89, 1 at 1.94 and 1 at 2.00 Å) and 1 Mn at 2.07 Å", "F2": "2 Li at 1.94 and 2.18 Å and 2 Mn at 2.12 and 2.16 Å"}, "shortest_distances_of_other_pairs_Å": {"Li–Li": 2.77, "Li–Mn": 3.0, "Mn–Mn": 3.16}, "lowest_mixture_of_other_formulas": [{"formula": "LiF", "space_group": "Fm-3m", "share_of_atoms": 0.571, "formation_energy_eV_per_atom": -3.182, "structure_is_from": "the Materials Project"}, {"formula": "MnF2", "space_group": "P4_2/mnm", "share_of_atoms": 0.429, "formation_energy_eV_per_atom": -2.953, "structure_is_from": "the Materials Project"}], "energy_above_that_mixture_meV_per_atom": 34}, "notes_on_the_results": {"notes": ["Another state ties with parallel spins, which are shown by convention.", "The lowest orders that were compared lie within 1 meV per magnetic atom of each other, so in this method the crystal would order only below about 10 K, if at all, unless other pairs of spins couple more strongly.", "Through its 6 F, Li1 shares edges with 2 Li and 4 Mn, and corners with 6 Li (Li–F–Li 121 to 129°). Through its 4 F, Li2 shares corners with 6 Li (Li–F–Li 121 to 129°) and 6 Mn. Through its 6 F, Mn shares edges with 4 Li and 2 Mn, and corners with 6 Li.", "Another structure of this formula, one from the Materials Project in space group P2_1/c, is level with the crystal, and has nearly the same volume.", "The magnetic order is undecided, since the lowest states are too close to rank with confidence.", "The gap depends on the order: in r²SCAN+U and on the same k-points, another state, with opposed spins and no net moment, has a gap that is 0.34 eV wider.", "Occupations of the d shells' natural orbitals, out of 1 for each spin, with U = 1.7 eV on Mn: Mn, majority 1.00 × 5 and minority 0.08, 0.07, 0.03, 0.02 × 2.", "The band gap is direct, at Γ. Both edges of the gap belong to the majority spin. The valence bands are as high at a point near k = (0, 0, 0.25), to within 0.01 eV. Here k is in the reciprocal axes of the conventional cell."]}, "run_times": {"relaxation_and_ground_state": ["The learned potential PET-OMat, first guess at the structure, which DFT may not use (28 atoms): 23 s on 4 vCPUs (Intel Xeon).", "r²SCAN+U single point, 4 runs (28 atoms, spin-polarised): from 12 s (36 k-points, light settings) to 25 s (36 k-points) on 4 vCPUs, summing to 64 s.", "r²SCAN+U single point, 9 runs (spin-polarised): from 8 s (56 atoms, 16 k-points, light settings) to 44 s (28 atoms, 144 k-points) on 16 vCPUs (Intel Xeon), summing to 3.1 min.", "r²SCAN+U relaxation (28 atoms, 36 k-points, spin-polarised, 6 steps): 17 s on 16 vCPUs (Intel Xeon).", "r²SCAN+U single point with band energies, 2 runs (28 atoms, 144 k-points, spin-polarised): 27 s (bands at 14 k-points) and 40 s (bands at 65 k-points) on 16 vCPUs (Intel Xeon).", "Together these used 78 vCPU-minutes."]}}